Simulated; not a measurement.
{"formula": "RbPb2Br5", "space_group": "I4/mcm", "property": "relaxed structure and ground state", "method": {"name": "r²SCAN0", "program": "dft", "in_general": "The crystal is relaxed with density functional theory in a plane-wave PAW code, using r²SCAN0, a hybrid of r²SCAN with a quarter of exact exchange, with spin. DFT starts from a learned potential's guess (PET-MAD or PET-OMat) where that lies near the starting structure, and from the starting structure too where the guess goes far. A few collinear magnetic orders are tried wherever a moment survives, and the relaxation keeps the starting symmetry unless such an order lowers it. All this is at 0 K, for perfectly ordered crystals, without zero-point energy, spin–orbit coupling, a Hubbard U or long-range dispersion forces. Here r²SCAN relaxes each crystal first and searches its magnetic orders. r²SCAN0 then relaxes it again on a coarser k-mesh, and its energy is corrected to the usual mesh by the change that r²SCAN shows between the two. In HSE06, where we tested it, that leaves an error of about 2 meV per atom in an insulator, and up to 20 in a metal. Where both functionals give a crystal no moments and a gap of over 0.15 eV, and r²SCAN shows that the coarser mesh displaces its structure, that is corrected in the same way.", "caveats": ["Here k is in the reciprocal axes of the conventional cell. r²SCAN0 is meant for wide gaps. In our tests, those that it put under 5 eV were 0.8 eV too wide on average.", "Spin–orbit coupling, which is left out, may narrow this gap. In our tests on 186 insulators with lead, pooled over methods from PBE and r²SCAN to hybrids and G₀W₀, it took 0.3 eV off the gap in the median, and up to 1.4."]}, "structure": {"cell": {"a": 8.46, "c": 14.846}, "sites": [["Rb", "4a", 0, 0, 0.25], ["Pb", "8h", 0.1682, 0.6682, 0], ["Br", "4c", 0, 0, 0], ["Br", "16l", 0.1565, 0.6565, 0.3668]], "relaxed_in": "r²SCAN0", "starting_structure": "a measured one from the Crystallography Open Database", "before_relaxation": {"space_group": "I4/mcm", "cell": {"a": 8.41, "c": 14.5}, "sites": [["Rb", "4a", 0, 0, 0.25], ["Pb", "8h", 0.158, 0.658, 0], ["Br", "4c", 0, 0, 0], ["Br", "16l", 0.163, 0.663, 0.365]]}}, "values": {"volume_Å3_per_atom": 33.21, "density_g_per_cm3": 5.62, "formation_energy_eV_per_atom": -1.375, "band_gap_eV": 4.8, "least_direct_gap_eV": 5.02, "magnetic_order": "none"}, "measured": ["Measured at an unlisted temperature: a = 8.410 Å and c = 14.500 Å (Journal of the Chemical Society, page 119, 1937; COD 1010211). Cells that old were often given in kX units, and so may be 0.2% too short. The relaxed volume is 3.6% larger. In the measured cell, the relaxed fractional coordinates put every atom within 0.13 Å of its measured place."], "notes_on_the_results": {"notes": ["Relaxed RbPb₂Br₅: space group I4/mcm, 16 atoms in the primitive cell, 33.21 Å³ per atom, 5.62 g/cm³", "Neighbours: Rb has 10 Br (8 at 3.63 and 2 at 3.71 Å). Pb has 8 Br (2 at 2.88, 2 at 3.15 and 4 at 3.39 Å). Br1 has 4 Pb at 3.15 Å and 2 Rb at 3.71 Å. Br2 has 3 Pb (1 at 2.88 and 2 at 3.39 Å) and 2 Rb at 3.63 Å.", "Formation energy: −1.375 eV per atom, from bcc Rb (space group Im-3m), fcc Pb (space group Fm-3m) and solid Br₂ (space group Cmce).", "Magnetism: no moments.", "r²SCAN had relaxed the crystal to 33.36 Å³ per atom.", "Band gap (r²SCAN0): 4.80 eV, indirect, from a point near k = (0.55, 0, 0.04) to the zone-boundary point k = (0, 0, 1). The least direct gap is 5.02 eV, at the zone-boundary point k = (0, 0, 1). Spin–orbit coupling, which is left out, may narrow this gap. In our tests on 186 insulators with lead, pooled over methods from PBE and r²SCAN to hybrids and G₀W₀, it took 0.3 eV off the gap in the median, and up to 1.4. On this structure r²SCAN's gap is 3.39 eV, and its least direct gap is 3.59 eV. Here k is in the reciprocal axes of the conventional cell. r²SCAN0 is meant for wide gaps. In our tests, those that it put under 5 eV were 0.8 eV too wide on average."]}, "run_times": {"this_calculation": ["r²SCAN single point, 4 runs (16 atoms): from 8 s (2×2×2 k-mesh) to 19 s (16 k-points, spin-polarised) on 4 vCPUs (Intel Xeon), summing to 60 s.", "r²SCAN relaxation (16 atoms, 16 k-points, 5 steps): 23 s on 4 vCPUs (Intel Xeon).", "r²SCAN0 relaxation (16 atoms, 2×2×2 k-mesh, 4 steps): 25 s on 16 vCPUs (AMD EPYC).", "r²SCAN single point with band energies, 3 runs (16 atoms, 16 k-points): from 10 s (bands at 38 k-points) to 12 s (bands at 26 k-points) on 16 vCPUs (Intel Xeon), summing to 33 s.", "r²SCAN0 single point with band energies (16 atoms, 16 k-points, bands at 1 k-point): 24 s on 16 vCPUs (AMD EPYC).", "Together these used 27 vCPU-minutes."]}}